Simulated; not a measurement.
{"formula": "Pr4B4O11F2", "space_group": "C2/c", "property": "Bader charges", "method": {"name": "r²SCAN, with Bader's analysis of the density", "program": "our DFT code", "known_error": "In our tests on ten compounds of lanthanides with 4f in the core, our DFT code's charge on the lanthanide was 0.03 to 0.08 e higher than VASP's, and no other element's differed by more."}, "notes": ["Sites are numbered by element in the order of the structure's list, and are given only where an element's atoms differ by 0.05 e or more.", "A Bader charge is not an oxidation state: in a salt it's usually smaller, and in an alloy it also counts how the atoms share the space.", "Our own script averages the atoms' charges, and gives any maximum of the density on a bond between two like atoms of a non-metal or metalloid to those atoms.", "The remaining notes are on the crystal's structure and ground state.", "Pr is calculated as trivalent, with its 4f electrons held in the core, so their moment and levels are left out. Its PAW file is pslibrary's, regenerated with an added f projector that was set by agreement with VASP.", "Pr's filled 4f level can really lie above the anions' bands, and narrow the gap greatly.", "The gap in r²SCAN is usually too narrow, unless a real 4f level lies inside it."], "structure": {"cell": {"a": 14.004, "b": 4.737, "c": 14.065, "beta": 91.03}, "sites": [["Pr", "8f", 0.058, 0.0269, 0.3708], ["Pr", "8f", 0.2214, 0.0237, 0.128], ["B", "8f", 0.0922, 0.4831, 0.2153], ["B", "8f", 0.0942, 0.4496, 0.528], ["O", "4e", 0, 0.3618, 0.25], ["O", "8f", 0.0806, 0.1648, 0.5376], ["O", "8f", 0.0875, 0.3786, 0.1079], ["O", "8f", 0.0999, 0.2213, 0.7255], ["O", "8f", 0.1121, 0.444, 0.9399], ["O", "8f", 0.1698, 0.3206, 0.2575], ["F", "8f", 0.23, 0.0217, 0.4246]], "relaxed_in": "r²SCAN", "starting_structure": "a calculated one from the Materials Project"}, "values": {"mean_charges_e": {"Pr": 2.32, "B": 2.42, "O": -1.57, "F": -0.84}, "charges_of_unlike_sites_e": {"O1": -1.6, "O2": -1.56, "O3": -1.61, "O4": -1.56, "O5": -1.58, "O6": -1.53}, "mean_basin_volumes_Å3": {"Pr": 16.2, "B": 1.3, "O": 12.5, "F": 12.6}}, "ground_state": {"method": "r²SCAN", "program": "our DFT code", "energy_above_hull_meV_per_atom": 1, "magnetic_order_without_4f_moments": "none"}, "run_times": {"this_property": ["Our DFT code, r²SCAN single point with Bader charges (42 atoms, 80 k-points): 47 s on 16 vCPUs (AMD EPYC)."]}}